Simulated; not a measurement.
{"material": "I4/mmm In(101) on P-3m1 CaZn₂P₂(0001)", "family": "metals on semiconductors and insulators", "design": {"substrate": "CaZn2P2", "film": "In", "fit": 1}, "method": "One abrupt interface between two stoichiometric slabs in vacuum, at 0 K, with the film strained to the substrate. Indices are on the axes of each space group's standard setting. Each crystal was relaxed beforehand in r²SCAN+rVV10 in VASP. The learned potential PET-MAD ranked its faces and endings, and with D3 chose the arrangement, and but for magnetic metals and some other magnets set the film's thinning and inner displacements and each slab's far face, which DFT holds as they are. r²SCAN+rVV10 in our DFT code (PAW, 480 eV, dipole correction) relaxed up to 6 Å on each side of the interface, and the same atoms of each slab alone, for up to three pairs of endings. The values are those of the pair with the highest work of separation less the cost of its two cuts, which is the potential's less what the bare slabs gain in DFT. Band edges are those of the unstrained bulk crystals in HSE06, plus any spin–orbit shift from r²SCAN in VASP, lined up by the atoms' potentials in each slab's middle, and followed to the interface along any field there.", "check_against_measurements": {"summary": "The barriers were compared with published measurements on 249 pairs, whatever face was measured and with a pair's two barriers related by its measured gap, and were 0.45 eV off for electrons and 0.53 for holes (root mean square), with the largest misses on wide gaps. Their differences between two substrates under one metal beat predicting none, though for electrons only narrowly without the gaps of over 5 eV, but those between two metals on one substrate didn't: they were 0.44 eV off against 0.38, though 70% of those measured at 0.2 eV or more had the right sign. The works were compared with those of 62 pairs, mostly from liquid drops on ceramics or glass and then raised by 28% (the median by which the solid metals' calculated surface energies exceed their liquids' measured surface tensions), and were 0.76 J/m² too high on average, most of all on nitrides, SiC and diamond, and their differences were worse than predicting none (1.04 against 0.54 J/m²). The dipole is unchecked. Where two metals' barriers were calculated to differ by 0.65 eV or more, the measured difference was typically a third of that, so a ranking of metals is the calculation's, and may not hold in real contacts. The 25 electron barriers that were calculated at 0.6 eV or less, with 1.5 eV or more for holes, were 0.5 eV too low on average. About a fifth of the library was added after this comparison: most of its magnets, ordered alloys and semimetals, every crystal of over 24 atoms, and those with Pr, Nd or a noble gas. Eleven electron barriers with those metals, seven of them Cr's, were then 0.77 eV off, or 0.43 without Cr on BN, which was 2.2 eV too low. Three more were stopped unfinished.", "properties": {"electron barrier": {"bar": "missed, with an error in a change of substrate of 0.63 eV, against a bar of 0.40 and 1.31 for predicting no change", "least_change_taken_as_resolved": "0.65 eV"}, "hole barrier": {"bar": "missed, with an error in a change of substrate of 0.80 eV, against a bar of 0.40 and 1.71 for predicting no change", "least_change_taken_as_resolved": "0.8 eV"}}, "failed": {"a barrier's change between two metals on one substrate": "an error of 0.44 eV, against a bar of 0.40 and 0.38 for predicting no change", "work of separation": "an error in a change of 1.04 J/m², against a bar of 0.45 and 0.54 for predicting no change"}}, "warnings": ["Nothing tests how far the two crystals would react in time, or whether this interface could be grown. Other faces, endings or oxygen contents can give very different values."], "caution": "Some of these results are doubtful; see the notes after them.", "substrate": {"formula": "CaZn2P2", "space_group": "P-3m1", "face": "(0001)", "cells_in_the_ending": 1, "outer_planes_before_relaxing": "Zn, P at 0.7 Å, Ca at 2.5 Å", "on_the_relaxed_bare_face": "each element's outermost atom lies at a depth of 0.0 Å for Zn, 0.4 Å for P and 2.3 Å for Ca", "hse06_gap_eV": 1.5, "r2scan_rvv10_gap_without_spin_orbit_coupling_eV": 1.08, "spin_orbit_coupling_included": true, "bare_ionisation_energy_eV": 4.83, "bare_electron_affinity_eV": 3.33}, "film": {"formula": "In", "space_group": "I4/mmm", "face": "(101)", "cells_in_the_ending": 1, "outer_planes_before_relaxing": "In, In at 2.7 Å", "note": "The lattice lengths are the unstrained crystal's, and the bare levels the strained film's.", "bare_work_function_eV": 4.05}, "fit": "4 cells of In(101) on 3 of CaZn₂P₂(0001), with [1-1-1] along [1-100], in 41.6 Å² and 80 atoms; the film is strained by +4.9% and +4.2% in the plane and −7.7% along its normal", "values": {"electron_barrier_eV": 1.18, "hole_barrier_eV": 0.32, "work_of_separation_J_per_m2": 0.73, "shortest_distance_across_A": 2.78, "interface_dipole_eV": -0.46}, "standard_errors": {}, "definitions": {"electron_barrier_eV": "The substrate's conduction edge less the Fermi level.", "hole_barrier_eV": "The Fermi level less the substrate's valence edge.", "work_of_separation_J_per_m2": "The energy to part the interface into two relaxed slabs, with the film still strained.", "shortest_distance_across_A": "The shortest distance between an atom of the substrate and one of the film.", "interface_dipole_eV": "How far joining raises the film's levels against the substrate's, from where a common vacuum level puts them."}, "search": ["the learned potential PET-MAD, with D3's dispersion, relaxed 32 placings, and has a work of separation of 0.79 J/m² for this one", "CaZn₂P₂ ends, before relaxing and in one cell of its face, in Zn, P at 0.7 Å, Ca at 2.5 Å"], "other_endings": [], "bonding": "shortest distance across 2.78 Å (In–P, the film's atom first); contacts within 1.17 times their covalent radii and 0.7 Å of both atoms' shortest: In–P 2.4 per nm² at 2.78 Å, In–Zn 7.2 per nm² at 2.82–2.84 Å", "structure": {"cell_A": [[0.0, 6.935, 0.0], [-6.006, -3.467, 0.0], [0.0, 0.0, 51.2]], "symbols": "Zn P Ca P Zn Zn P Ca P Zn Zn P Ca P Zn Zn P Ca P Zn Zn P Ca P Zn Zn P Ca P Zn Zn P Ca P Zn Zn P Ca P Zn Zn P Ca P Zn Zn P Ca P Zn Zn P Ca P Zn Zn P Ca P Zn In In In In In In In In In In In In In In In In In In In In", "substrate_atoms": 60, "positions_from_the_learned_potential_A": [[-2.0, 1.16, 6.78], [-4.01, 2.31, 7.14], [-4.0, -0.0, 9.05], [-2.0, 1.16, 10.82], [-4.0, 2.31, 11.52], [-2.0, 1.16, 13.33], [-4.0, 2.31, 14.03], [-4.0, -0.0, 15.82], [-2.0, 1.16, 17.61], [-4.0, 2.31, 18.31], [-2.0, 1.16, 20.12], [-4.0, 2.31, 20.82], [-4.0, -0.0, 22.61], [-2.0, 1.16, 24.4], [-4.0, 2.31, 25.1], [-2.0, 1.16, 26.91], [-4.0, 2.31, 27.6], [-4.0, 0.01, 29.39], [-2.0, 1.15, 31.17], [-4.01, 2.26, 31.84], [-4.01, -2.31, 6.78], [-0.0, 2.31, 7.14], [-0.0, -0.0, 9.05], [-4.0, 4.62, 10.82], [0.0, 2.31, 11.52], [-4.0, -2.31, 13.33], [0.0, 2.31, 14.03], [0.0, 0.0, 15.82], [-4.0, -2.31, 17.61], [0.0, 2.31, 18.31], [-4.0, -2.31, 20.12], [0.0, 2.31, 20.82], [0.0, 0.0, 22.61], [-4.0, -2.31, 24.4], [0.0, 2.31, 25.1], [-4.0, -2.31, 26.91], [-6.0, -1.16, 27.6], [-0.01, 6.93, 29.39], [-4.0, 4.62, 31.26], [-0.04, 2.34, 31.84], [-0.0, 4.62, 6.78], [-2.0, -1.16, 7.14], [-2.0, 3.47, 9.05], [-0.0, 4.62, 10.82], [-2.0, 5.78, 11.52], [0.0, 4.62, 13.33], [-2.0, 5.78, 14.03], [-2.0, 3.47, 15.82], [0.0, 4.62, 17.61], [-2.0, 5.78, 18.31], [0.0, 4.62, 20.12], [-2.0, 5.78, 20.82], [-2.0, 3.47, 22.61], [0.0, 4.62, 24.4], [-2.0, 5.78, 25.1], [0.0, 4.62, 26.91], [-2.0, 5.78, 27.6], [-1.99, 3.46, 29.39], [-6.0, 1.15, 31.16], [-1.95, 5.8, 31.84], [-2.98, -0.45, 44.42], [-0.97, -0.46, 41.83], [-1.96, 1.26, 39.36], [-3.08, -0.43, 36.88], [-3.95, -2.22, 34.06], [-2.98, 3.02, 44.42], [-0.97, 3.0, 41.83], [-1.96, 4.73, 39.36], [-2.89, 3.1, 36.88], [-3.97, 1.43, 34.48], [-5.98, -2.18, 44.42], [-3.97, -2.2, 41.83], [-4.96, -0.47, 39.36], [-5.91, -2.35, 36.9], [-1.11, -0.57, 34.43], [-5.98, 1.28, 44.42], [-3.97, 1.27, 41.83], [-4.96, 3.0, 39.36], [-6.0, 1.24, 36.87], [-0.81, 2.83, 34.47]], "relaxed_positions_A": [[-2.0, 1.16, 6.78], [-4.01, 2.31, 7.14], [-4.0, -0.0, 9.05], [-2.0, 1.16, 10.82], [-4.0, 2.31, 11.52], [-2.0, 1.16, 13.33], [-4.0, 2.31, 14.03], [-4.0, 0.0, 15.82], [-2.0, 1.16, 17.61], [-4.0, 2.31, 18.31], [-2.0, 1.16, 20.12], [-4.0, 2.31, 20.82], [-4.0, 0.0, 22.61], [-2.0, 1.16, 24.4], [-4.0, 2.31, 25.1], [-2.0, 1.16, 26.91], [-4.0, 2.31, 27.61], [-4.0, 0.01, 29.39], [-2.0, 1.16, 31.19], [-4.01, 2.26, 31.81], [-4.01, -2.31, 6.78], [-0.0, 2.31, 7.14], [-0.0, -0.0, 9.05], [-4.0, 4.62, 10.82], [0.0, 2.31, 11.52], [-4.0, -2.31, 13.33], [0.0, 2.31, 14.03], [0.0, 0.0, 15.82], [-4.0, -2.31, 17.61], [0.0, 2.31, 18.31], [-4.0, -2.31, 20.12], [0.0, 2.31, 20.82], [0.0, 0.0, 22.61], [-4.0, -2.31, 24.4], [0.0, 2.31, 25.1], [-4.0, -2.31, 26.91], [-6.0, -1.16, 27.61], [-0.0, 6.93, 29.39], [-4.0, 4.63, 31.3], [-0.04, 2.35, 31.81], [-0.0, 4.62, 6.78], [-2.0, -1.16, 7.14], [-2.0, 3.47, 9.05], [-0.0, 4.62, 10.82], [-2.0, 5.78, 11.52], [0.0, 4.62, 13.33], [-2.0, 5.78, 14.03], [-2.0, 3.47, 15.82], [0.0, 4.62, 17.61], [-2.0, 5.78, 18.31], [0.0, 4.62, 20.12], [-2.0, 5.78, 20.82], [-2.0, 3.47, 22.61], [0.0, 4.62, 24.4], [-2.0, 5.78, 25.1], [0.0, 4.62, 26.91], [-2.0, 5.78, 27.61], [-1.99, 3.46, 29.39], [-6.0, 1.16, 31.18], [-1.95, 5.81, 31.8], [-3.0, -0.49, 44.5], [-0.99, -0.5, 41.91], [-1.99, 1.23, 39.45], [-3.08, -0.45, 36.95], [-3.94, -2.2, 34.07], [-3.0, 2.98, 44.5], [-0.99, 2.97, 41.91], [-1.99, 4.69, 39.45], [-2.89, 3.1, 36.92], [-3.98, 1.39, 34.49], [-6.01, -2.22, 44.5], [-4.0, -2.23, 41.91], [-4.99, -0.51, 39.45], [-5.94, -2.36, 36.94], [-1.12, -0.56, 34.46], [-6.01, 1.25, 44.5], [-4.0, 1.23, 41.91], [-4.99, 2.96, 39.45], [-5.99, 1.22, 36.93], [-0.83, 2.84, 34.48]], "largest_force_eV_per_A": 0.049}, "notes_on_the_results": {"known_limit": "Against measurements of liquid metals on crystals with a gap, this method's works of separation did worse than predicting no change. They are those of ideal, clean faces, and can be many times the measured ones, above all on diamond, SiC and nitrides. ", "warnings": ["The calculated cell of In differs in shape from its measured one by over 5%, so the fit and the strains may not be the real crystal's."]}, "run_times": ["structure search with the learned potential PET-MAD and D3 (80 atoms): 89 s on 16 vCPUs (AMD EPYC).", "r²SCAN+rVV10 potentials and edges of a bulk crystal in our DFT code (5 atoms): 6 s on 16 vCPUs (AMD EPYC).", "HSE06 band edges of a bulk crystal in our DFT code (5 atoms): 8 s on 16 vCPUs (AMD EPYC).", "r²SCAN+rVV10 relaxation of a slab in our DFT code, 3 runs (20 to 80 atoms): 32 to 327 s each on 16 vCPUs (Intel Xeon).", "r²SCAN+rVV10 single point of a slab in our DFT code, 3 runs (20 to 80 atoms): 10 to 155 s each on 16 vCPUs (AMD EPYC, Intel Xeon)."]}